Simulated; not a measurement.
{"formula": "AgS2", "space_group": "P2/c", "property": "relaxed structure and formation energy", "method": {"name": "r²SCAN", "program": "dft", "known_error": "On compounds other than oxides and halides in our tests, it missed measured formation enthalpies by 0.06 eV per atom and volumes by 1.6% on average. Its competing phases and elements may have used any of our builds. Put on one zero, their energies agreed within 0.13 meV per atom in nine of ten, but about one magnetic run in fifty ended in another state."}, "notes": ["A learned potential took the relaxation's first steps, and DFT finished it. No distortion of lower symmetry was looked for, except any that an order of spins or orbitals brings, so the crystal may be unstable against one.", "The hull is built from a list of measured and predicted phases of these elements, in the same method. Most of those were relaxed by a learned potential and then loosely by DFT, which in a few left the potential's cell as it was.", "In our tests the cohesive energies of 22 transition metals missed by 0.4 eV per atom on average, and a compound carries its elements' errors in proportion.", "The states at the Fermi level are averaged over about 0.1 eV.", "A label such as Ag1 counts that element's sites, in the structure's order.", "The formation energy is relative to fcc Ag and orthorhombic S₈.", "r²SCAN puts Cu's and Ag's filled d levels too high, so such a compound's gap is typically 0.6 to 1.1 eV too narrow, and can close."], "values": {"formation_energy_eV_per_atom": -0.008, "energy_above_hull_meV_per_atom": 72, "cohesive_energy_eV_per_atom": 2.93, "band_gap_eV": 0.0, "states_at_fermi_level_per_eV_per_atom": 0.15, "unenhanced_sommerfeld_coefficient_mJ_per_K2_per_mol_of_atoms": 0.35, "density_g_per_cm3": 4.55, "volume_Å3_per_atom": 20.94, "magnetic_order": "none", "dimensions_of_bonding": 3, "is_polar": false, "nearest_neighbours_Å": {"S–S": 2.04, "Ag–S": 2.44}, "neighbours": {"Ag1": "6 S (2 at 2.44, 2 at 2.45 and 2 at 3.33 Å) [AgS₄ square, angles 86 to 94°; 2 more S at 3.57 Å]", "Ag2": "6 S (2 at 2.51, 2 at 2.63 and 2 at 3.19 Å) [AgS₆ octahedron, uneven bonds, angles 70 to 110°; 2 more S at 3.67 Å]", "S1": "1 S at 2.04 Å and 3 Ag (1 at 2.44, 1 at 2.51 and 1 at 3.33 Å)", "S2": "1 S at 2.04 Å and 3 Ag (1 at 2.45, 1 at 2.63 and 1 at 3.19 Å)"}, "lowest_mixture_of_other_formulas": [{"formula": "Ag2S", "space_group": "Cmcm", "share_of_atoms": 0.5, "formation_energy_eV_per_atom": -0.125, "structure_is_from": "the Materials Project"}, {"formula": "S", "share_of_atoms": 0.5}], "energy_above_that_mixture_meV_per_atom": 54}, "structure": {"cell": {"a": 8.118, "b": 4.154, "c": 8.753, "beta": 121.64}, "sites": [["Ag", "2a", 0, 0, 0], ["Ag", "2f", 0.5, 0.4947, 0.25], ["S", "4g", 0.2095, 0.3507, 0.4524], ["S", "4g", 0.284, 0.0882, 0.3006]], "relaxed_in": "r²SCAN", "before_relaxation": {"source": "a calculated one from the Alexandria database", "space_group": "P2/c", "cell": {"a": 8.202, "b": 4.233, "c": 8.79, "beta": 121.78}, "sites": [["Ag", "2a", 0, 0, 0], ["Ag", "2f", 0.5, 0.4919, 0.25], ["S", "4g", 0.2106, 0.3484, 0.4525], ["S", "4g", 0.2857, 0.092, 0.3016]]}}, "notes_on_the_results": {"notes": ["Through its 6 S, each Ag shares edges with 6 Ag.", "The crystal lies 72 meV per atom above another structure of this formula, one built by analogy in space group Pa-3. That structure has a formation energy of −0.080 eV per atom and 19.8 Å³ per atom, and is listed with 12 atoms in its primitive cell. On its own mesh of k-points, that structure's gap is zero in r²SCAN.", "No lower state came from starting with parallel spins.", "It has no gap, as the valence and conduction bands overlap, by at least 0.28 eV."]}, "run_times": {"relaxation_and_ground_state": ["The learned potential PET-MAD, first guess at the structure, which DFT may not use (12 atoms): 14 s on 4 vCPUs (AMD EPYC).", "r²SCAN single point, 2 runs (12 atoms): 7 s (144 k-points, light settings) and 14 s (40 k-points, spin-polarised) on 4 vCPUs.", "r²SCAN single point, 3 runs (12 atoms): from 7 s (144 k-points, spin-polarised, light settings) to 9 s (360 k-points) on 16 vCPUs (AMD EPYC), summing to 25 s.", "r²SCAN relaxation (12 atoms, 144 k-points, 9 steps): 19 s on 16 vCPUs (Intel Xeon).", "r²SCAN single point with band energies, 3 runs (12 atoms, 180 k-points): from 8 s (bands at 31 k-points) to 17 s (bands at 262 k-points) on 16 vCPUs, summing to 37 s.", "Together these used 24 vCPU-minutes."]}}